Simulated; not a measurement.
{"fragment": "cyclo[C(CC)CHCH(O)CHCH]", "formula": "C7H4O", "face": "Ru(10-11)", "about": "Part of a network of reactions for the thermal atomic layer deposition of Ru on itself. The slab was cut from the crystal at rev-vdW-DF2's lattice (a = 2.711, c = 4.276 Å), and is 6.5 Å thick, with its lowest 50% of atoms held. In rev-vdW-DF2 its surface energy is 10% above that of the lowest face that was tried, (0001). In rev-vdW-DF2's tests of this slab with Cl, CO and an adatom, a finer k-mesh than the energies' moved an energy of adsorption by up to 0.02 eV (1.0%), a wider cell (where the site was the same) by 0.008 eV (0.4%), and more held layers by 0.09 eV (4.8%), where the percentages are of those energies' mean size.", "method": "Plane-wave PAW DFT. rev-vdW-DF2 made the structures and vibrations, from starts that learned potentials proposed, and r²SCAN+rVV10, optB88-vdW and RPBE are single points on those structures. optB88-vdW is close kin to rev-vdW-DF2, so their agreement shows little, and RPBE has no dispersion, so it binds large fragments too weakly. A star marks what is adsorbed. Each fragment is alone in its cell on a clean face, where a film that grows is crowded and rough. Energies are electronic, with no zero-point energy unless they say so. The slab is Ru56, with its lowest 28 atoms held, in a cell of 0.93 nm² by 22.5 Å, with a dipole correction. Its k-mesh is 2×2 shifted for structures and 3×3 for energies, which are extrapolated from a Gaussian smearing of 0.2 eV. Each energy had a search for lower electronic states. rev-vdW-DF2's also tested for a magnet, and the other methods have spin only where it found one. Free molecules and solids were relaxed in rev-vdW-DF2 too, in cells and meshes of their own, and each method has one cutoff for them and the slab. Atoms count as bonded within 1.22 times the sum of their covalent radii plus 0.1 Å, and hollows of different stacking aren't told apart. Wavenumbers are with the slab held still, so by the reduced mass the stretch of a bond to one of its atoms is too low, by up to about half where that atom is much the lighter.", "search": "The learned potential PET-MAD relaxed 112 starts, which were made by docking it at random sites. It then tried 96 changes to the lowest. Another learned potential relaxed 144 more starts. DFT relaxed 5 of the proposed structures.", "known_errors": ["Against 9 binding energies of H, O and small molecules on Ru, Rh and Ir, derived from measurements, the mean absolute error was 0.33 eV (29% of the mean size) in rev-vdW-DF2, 0.49 (43%) in r²SCAN+rVV10, 0.33 (29%) in optB88-vdW and 0.29 (25%) in RPBE. In rev-vdW-DF2, all of them were too strong. RPBE's error is mostly that of NH₃ and two alkanes, which it binds too weakly or not at all. In rev-vdW-DF2, 7 differences between them of over 0.2 eV (0.61 on average) were 25% off, and 100% had the right sign. So rev-vdW-DF2 missed our pass mark (0.2 eV and 25%, with differences under 50% off and 85% right in sign). Trends between faces are barely tested. No measured case had a halogen, a precursor or a large ligand, or was on Mo or a compound.", "A random 75 early fragments were searched again, about three times as hard and from another seed. In rev-vdW-DF2 that found a state over 0.1 eV lower (3% of a mean formation energy) in 6 of them, by at most 0.8 eV. The larger ones among them had had about 50 to 65 starts on PET-MAD, where later ones have 112."], "first_starts_that_became_something_else_on_PET-MAD": {"cyclo[C(CC)CHC(O)CHCH]* + H*": 19, "cyclo[C(CC)CHCCH(O)CH]* + H*": 3, "[C][C][C]1[CH][CH][CH]2[O][CH]12*": 3, "CHCHC(CC)CHCHO*": 3, "others": 13}, "formation_energy_eV": {"reaction": "7 CH4(g) + H2O(g) → cyclo[C(CC)CHCH(O)CHCH]* + 13 H2(g)", "rev-vdW-DF2": 6.46, "r²SCAN+rVV10": 7.24, "optB88-vdW": 6.67, "RPBE": 9.56, "range": "3.10 eV, 41% of their mean size (0.78 eV without RPBE)", "signs": "agree"}, "in_rev-vdW-DF2": {"bonded": "C to 4 Ru; C to 2 Ru; C to 1 Ru (×4); O to 2 Ru", "bonds_to_the_slab_Å": {"C1–Ru(s)": [2.09, 2.11, 2.27, 2.32], "C2–Ru(s)": [2.06, 2.17], "C3–Ru(s)": [2.2], "C4–Ru(s)": [2.28], "C6–Ru(s)": [2.17], "O10–Ru(s)": [2.07, 2.09], "C11–Ru(s)": [2.15]}, "own_bonds_Å": {"C1–C2": 1.38, "C2–C3": 1.44, "C3–C4": 1.45, "C4–C6": 1.48, "C6–C8": 1.53, "C8–O10": 1.45, "C3–C11": 1.49, "C8–C11": 1.53}, "bader_charge_e": -1.54, "bader_charges_e": {"C1": -0.44, "C2": -0.3, "C3": -0.04, "C4": -0.13, "C6": -0.14, "C8": 0.45, "O10": -0.96, "C11": -0.14}, "work_function_eV": {"clean": 5.2, "with_it": 4.57}, "d_band_centre_of_the_bonded_atoms_when_clean_eV": -1.38, "largest_move_of_a_slab_atom_Å": 0.12, "wavenumbers_cm-1": "159 185 243 318 336 341 366 408 443 474 475 540 570 590 621 698 768 833 855 899 918 927 960 1025 1076 1161 1178 1232 1247 1265 1291 1408 2842 3024 3028 3066", "poses_and_their_eV_above_it_on_the_structures_mesh": [["C to 4 Ru; C to 2 Ru; C to 1 Ru (×4); O to 2 Ru", 0.0], ["C to 4 Ru; C to 2 Ru; C to 1 Ru (×4); O to 1 Ru", 0.05], ["C to 3 Ru; C to 2 Ru; C to 1 Ru (×4); O to 2 Ru", 0.08], ["C to 4 Ru; C to 2 Ru; C to 1 Ru (×4); O to 1 Ru", 0.19], ["C to 4 Ru; C to 2 Ru; C to 1 Ru (×2); O to 2 Ru", 0.46]], "structure_Å": "C1 0.00 0.00 0.95; C2 -1.23 0.12 1.57; C3 -2.36 -0.68 1.97; C4 -2.38 -2.14 2.05; H5 -1.60 -2.73 2.53; C6 -3.78 -2.57 1.91; H7 -4.07 -3.51 2.40; C8 -4.65 -1.35 2.23; H9 -4.92 -1.33 3.30; O10 -5.94 -1.34 1.55; C11 -3.75 -0.18 1.86; H12 -3.95 0.78 2.34; Ru(s) 1.15 1.33 -0.22; Ru(s) 1.09 -1.32 -0.25; Ru(s) -1.54 1.47 0.04; Ru(s) -1.55 -1.41 0.06; Ru(s) -3.80 -2.75 -0.25; Ru(s) -6.44 -2.73 0.07; Ru(s) -6.37 0.05 0.08; Ru(s) -3.79 0.04 -0.28"}, "run_times": ["a search for a fragment's poses with the learned potential PET-MAD (68 atoms): 630 s on 16 vCPUs (AMD EPYC).", "relaxations with a learned potential, and not DFT (68 atoms): 8 s on one shared H100.", "rev-vdW-DF2 relaxation of a slab, 6 runs (56 to 68 atoms): 27 to 174 s each on 16 vCPUs (AMD EPYC, Intel Xeon).", "rev-vdW-DF2 single point on a slab, with a search for lower electronic states, 4 runs (56 to 68 atoms): 19 to 757 s each on 16 vCPUs (AMD EPYC, Intel Xeon).", "r²SCAN+rVV10 single point on a slab, with a search for lower electronic states, 2 runs (56 to 68 atoms): 134 to 185 s each on 16 vCPUs (AMD EPYC, Intel Xeon).", "optB88-vdW single point on a slab, with a search for lower electronic states, 2 runs (56 to 68 atoms): 37 to 45 s each on 16 vCPUs (AMD EPYC).", "RPBE single point on a slab, with a search for lower electronic states, 2 runs (56 to 68 atoms): 45 to 65 s each on 16 vCPUs (Intel Xeon).", "rev-vdW-DF2 force constants of an adsorbate by finite differences in the DFT code, 2 runs (68 atoms): 925 to 1,209 s each on 16 vCPUs (AMD EPYC, Intel Xeon)."]}